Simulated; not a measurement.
{"title": "Selective deposition: HfCl₄ [hafnium tetrachloride] on a layer of the inhibitor SiMe₂Cl₂ [dichlorodimethylsilane] on amorphous Si₃N₄ with 4.3 NH₂ and 4.3 NH per nm²", "layer": {"each_molecule_binds_by": "SiMe₂Cl₂ + H* → SiC₂H₆Cl* + HCl", "molecules_in_the_full_cell": 3, "molecules_per_nm2": 2.6, "note": "The layer is taken as given here, whether or not it would form and last at a process's temperature."}, "notation": "A star marks what is bound to the surface, and an inhibitor's group is written as its formula in square brackets.", "series": [{"series": "Selective deposition: HfCl₄ [hafnium tetrachloride] on a layer of SiMe₂Cl₂ [dichlorodimethylsilane] on each surface", "what_changes": "the surface"}, {"series": "Selective deposition: each precursor on a layer of SiMe₂Cl₂ [dichlorodimethylsilane] on amorphous Si₃N₄ with 4.3 NH₂ and 4.3 NH per nm²", "what_changes": "the precursor"}, {"series": "Selective deposition: HfCl₄ [hafnium tetrachloride] on a layer of each inhibitor on amorphous Si₃N₄ with 4.3 NH₂ and 4.3 NH per nm²", "what_changes": "the inhibitor"}], "method": {"slab": "The slab was cut from a glass that learned NEP potentials quenched from the melt, and that r²SCAN+rVV10 relaxed to zero stress. Its lower part is held, and the cut bonds there are capped with H. The learned PET-MAD-S 1.6 annealed both the glass and the slab's top, and r²SCAN+rVV10 then chose among several forms. Learned potentials proposed the layer's packing. For this record DFT relaxed all but the 39 held atoms of the slab's 132 (Si₃₄C₆H₄₃N₄₆Cl₃), in a periodic cell of 10.73 by 10.87 Å at 87° (1.16 nm²) that is 27.5 Å high. Those atoms and that height are the full layer's.", "dft": "Plane-wave PAW DFT, with a cutoff of 510 eV (around which the plane waves fade out), the Γ point alone, Gaussian smearing of 0.01 eV and a dipole correction. Each gas is one molecule in a box, at the same cutoff. Structures were converged on r²SCAN+rVV10's own forces, to 0.05 eV/Å, or at worst 0.1, unless a doubt says otherwise, by our optimiser, in which a learned potential only chooses the next point. Each energy is then a single point with a search for lower electronic states, magnetic ones included. The values in HSE06-D3(BJ), optB88-vdW, rev-vdW-DF2 and ωB97M-V are such single points on r²SCAN+rVV10's structures, and not those methods' own minima or saddles.", "search": "The structures were proposed by the potential PET-MAD (PET-MAD-S 1.6, learned from r²SCAN without spin), with D3(BJ) added. For binding, the whole precursor was dropped on the layer from up to 32 starts, and the lowest were briefly annealed with the layer. A reaction's own start counts as bound too, unless the potential's way in to it has a hump that would hinder it. A lower start behind such a hump is noted, or listed as a reaction if it binds by over 1.8 eV. Each search's energies count from the lowest, in DFT, of a few forms of the layer alone, among them any lower one that it had itself made. These reactions were searched, unless a note says otherwise: the sort that is fastest on the clean face and up to two others, at the roomiest places that the layer leaves, and the likeliest of a few sorts of attack on the inhibitor. For each, the precursor was lowered into the layer from up to 32 starts, held with its bonds half made, and annealed. The lowest structures were climbed to saddles, or scanned along those bonds. Where the top was low, the precursor was also drawn back out by stages, to look for a higher point on its way in. DFT then converged the best path's top and its products, but didn't follow the path between them. A saddle has a negative curvature in DFT along the reacting bonds, and may have soft unstable motions besides. Where none was reached, the top is a structure that springs held, without the springs' energy, which can lie above or below the true saddle. Where the way in has a top too, the values are for the one whose free energy at 500 K is estimated to be higher, and each rate takes whichever is higher by its own method and temperature. A second learned potential also annealed some of the best structures, and its structure is used where DFT found that clearly lower. A lower pose or path, or another reaction altogether, may exist.", "states": "All of these are r²SCAN+rVV10's, unless a key names another method. An atom's number is its place in the cell, and a bonded neighbour is any atom within about 1.3 times the sum of the covalent radii, which at a saddle can be a mere contact. Energies count from the surface before the step, with any arriving gas far away. A slab's gap and edges are those of the whole thin slab at its k-points, surface states and underside included, so they aren't the material's own. The dipole is the whole cell's, and is positive where its positive end is on top. The room above a site is the mean distance to the inhibitors' nearest heavy atom from points 1.5, 3 and 4.5 Å above it, each counted up to 6 Å. Positions are those of the precursor and the atoms that hold it, with the vacuum along +z.", "rates": "Rates are by transition-state theory, from each named method's energies on r²SCAN+rVV10's structures, with a value for each temperature. The spread is the range of the methods' logarithms. rev-vdW-DF2 and optB88-vdW are close kin, so their agreement shows little. Gases are ideal, with their translation, rigid rotation, symmetry number and spin. Calculated vibrations are r²SCAN+rVV10's harmonic ones, of the whole molecule and of the surface's light atoms that it engages. A small imaginary one counts as real, and any under 50 cm⁻¹ is raised to that. Vibrations from the clean face are r²SCAN+rVV10's harmonic ones for the same sort of state without the inhibitor, so they leave out any entropy that crowding takes. Estimated vibrations come from a rule of ours, which turns a gas's rigid motions into soft vibrations and is fitted to calculated ones, so their prefactors are only typical ones. On 919 calculated states, most of them outside that fit, it misses the free energy's thermal part by 12% on average (about 13-fold in a rate at 280 °C), and by far more with bulky ligands, so it's shifted to match a like calculated state where there is one. Every site is taken to cover 0.2 nm², to match the calculated one, to ignore its neighbours and to trap each molecule that strikes it while it's empty. Desorption follows from that by detailed balance. “At once” marks a constant over kT/h, about 10¹³ s⁻¹, where this theory fails and no spread is given. A reaction's rate is how fast an unreacted site is converted for good, if that were its only reaction. A product can fall back until its by-product leaves, or until a further step uses it up, which is assumed to take a second. Only the time that a site spends unreacted is counted, so a rate can exceed that step's. The rate includes the wait for a molecule, so it can't exceed the collisions, and methods that all reach that limit may still differ on the barrier. Tunnelling, other conformers and a weakly bound molecule's free gliding are left out, so the spread isn't the whole error. These are single steps on an ideal face, and not rates of growth."}, "known_errors": ["This method's transition states missed our check against measurements: r²SCAN+rVV10 put 18 of 19, mostly of small molecules on silicon and metals, lower against the gas than experiments do, and was off by 0.38 eV on average (76% of their mean size, or 3.7 decades in a rate at 250 °C), and rev-vdW-DF2 by 0.30 eV (59%). A second check judged r²SCAN+rVV10's mean errors by pass marks that we fixed beforehand. Its measurements are mostly of small molecules, and its desorptions mostly of weakly bound ones, near 200 K. The 55 free-energy barriers to desorption from metals were 22% off, mostly too high, which passes, but is no better than guessing one value for all (rev-vdW-DF2 was 30% off, mostly too low, and misses). Without Au and Ag r²SCAN+rVV10's error is 32%, which would miss. The 31 on bare oxides and graphite were 18% off, which passes (rev-vdW-DF2 was 29% off, and misses). The 20 prefactors of desorption were 1.5 decades off, mostly too high, which only just passes, but is no better than guessing one value for all. The 16 free-energy barriers to a first reaction on metals were 26% off, mostly too low, which misses (rev-vdW-DF2 was 26% off, mostly too low, and misses). The 14 free-energy barriers to a layer's decomposition on metals were 51% off, mostly too high, which misses, and is no better than guessing one value for all (rev-vdW-DF2 was 50% off, and misses). The worst was four times too high, in a perfect layer that left its fragments no free site, and 3 more layers gave no value. The 10 chances that a precursor reacts at a collision were 4.2 decades off, too high in 8, which misses, and is no better than guessing one value for all (rev-vdW-DF2 was 4.0 decades off, too high in 8, and misses). About half of those references are our estimates from the dose that saturates a face, whereas the calculation is for its best site. The 12 chances that H₂ or CH₄ reacts at a collision with a metal were 1.6 decades off, too high in 12, which passes (rev-vdW-DF2 was 1.0 decades off, too high in 10, and passes). The 43 full layers' densities were 27% off, which misses. On metals the outcome was right for 42 of 43 molecules that react on heating, and 18 of 27 that leave whole, which misses. Another 5 of its slowest cases hadn't ended. No rate was checked for a precursor of Mo, Ru or Hf, on a native oxide, or for any precursor on a layer.", "The layer is one packing in a small periodic cell, on an ideal slab, and a missing molecule repeats in every cell. A real layer has a range of gaps, and boundaries and dirt, and can spread aside to make room. A co-reactant can also change it, as by hydrolysing a silane's remaining ligands. So these numbers don't say whether a real film grows. No barrier in a layer has been checked against a measurement.", "Forty cases on layers were searched again, from another seed and with twice the effort. In r²SCAN+rVV10, 76 bound states moved by 0.06 eV on average (5% of the binding), and three were lower by 0.2 to 0.9 eV. 126 reactions' tops moved by 0.15 eV (13% of their mean distance from the gas's level): 12 were lower by 0.2 to 1.3 eV, and 14 higher by 0.2 to 1.0. So the fastest rate at 250 °C moved over a hundredfold on 17 of 75 faces. Both searches share their potentials and their rules for sites, and can miss the same path.", "Outside the rates, energies are electronic ones, extrapolated to no smearing, with no zero-point, thermal or entropy terms and no spin–orbit coupling. They hold for this slab and coverage, and the slab's size wasn't varied for this case.", "These are calculated steps on ideal slabs, and no forecast of whether or where a film grows, even where the methods agree. A rule that we built on such steps called 22 of 50 published cases of selective deposition rightly (44%), where always saying “no selectivity” gets 25.", "The Si₃N₄ slab isn't in its lowest form. The values here count from the slab as it was prepared, unless they say otherwise."], "doubts": ["This is one patch of 1.2 nm² of one glass, whose sites differ from each other and from other patches'. Its top has tetrahedra that share an edge, which may be unusually reactive."], "on_the_full_layer": {"the_layer_alone": {"room_above_the_roomiest_site_Å": 3.9, "gap_eV": {"r²SCAN+rVV10": 4.01, "HSE06-D3(BJ)": 4.88}, "band_edges_from_the_vacuum_eV": {"r²SCAN+rVV10": {"highest_filled": -5.22, "lowest_empty": -1.21}, "HSE06-D3(BJ)": {"highest_filled": -5.86, "lowest_empty": -0.98}}, "dipole_e_Å": 0.01}, "binding": {"value": {"quantity": "adsorption energy of the whole precursor, which is negative where it binds", "eV": {"r²SCAN+rVV10": -0.69, "HSE06-D3(BJ)": -0.75, "optB88-vdW": -0.73, "rev-vdW-DF2": -0.52, "ωB97M-V": -0.79}, "agreement": "The slab's 5 methods with dispersion agree on the sign, and span 0.27 eV, or 39% of r²SCAN+rVV10's value."}, "held_by": "bonding of its Hf to an inhibitor's Cl", "shortest_distances_Å": {"its Hf to an inhibitor's Cl": 2.82}, "height_of_its_Hf_above_the_undisturbed_layer's_highest_heavy_atom_Å": 1.5, "bader_charge_of_the_bound_molecule_e": -0.08}, "reactions": [{"sort": "exchange of its Cl with the face's N–H", "equation": "N–H* + HfCl₄ → N–HfCl₃* + HCl", "outcome": "DFT converged a saddle, which in the learned potential leads from the whole precursor to the products. On the way in between the inhibitors, the potential found no hump that lay above both its own top of the reaction and a level 1.1 eV under the gas.", "values": [{"quantity": "energy of the saddle, from the layer and the gas apart", "eV": {"r²SCAN+rVV10": 0.69, "HSE06-D3(BJ)": 0.46, "optB88-vdW": 0.76, "rev-vdW-DF2": 0.93, "ωB97M-V": 0.54}, "agreement": "The slab's 5 methods with dispersion agree on the sign, and span 0.47 eV, or 68% of r²SCAN+rVV10's value."}, {"quantity": "barrier, from the bound precursor to the saddle", "eV": {"r²SCAN+rVV10": 1.37, "HSE06-D3(BJ)": 1.21, "optB88-vdW": 1.49, "rev-vdW-DF2": 1.46, "ωB97M-V": 1.33}, "agreement": "The slab's 5 methods with dispersion span 0.28 eV, or 20% of r²SCAN+rVV10's value."}, {"quantity": "that top less the same reaction's on the clean face, each from its own reactants apart, in its own cell and at its own best site, which needn't be the same one", "eV": {"r²SCAN+rVV10": 1.98, "HSE06-D3(BJ)": 1.95, "optB88-vdW": 1.99, "rev-vdW-DF2": 2.0, "ωB97M-V": 1.87}, "agreement": "The slab's 5 methods with dispersion agree on the sign, and span 0.13 eV, or 7% of r²SCAN+rVV10's value."}, {"quantity": "reaction energy with all the products on the surface, from the layer and the gas apart", "eV": {"r²SCAN+rVV10": -0.11, "HSE06-D3(BJ)": -0.41, "optB88-vdW": -0.09, "rev-vdW-DF2": 0.11, "ωB97M-V": -0.36}, "agreement": "The slab's 5 methods with dispersion disagree on the sign, and span 0.52 eV, or 473% of r²SCAN+rVV10's value."}, {"quantity": "reaction energy with its last product in the gas, from the layer and the gas apart", "eV": {"r²SCAN+rVV10": 0.23, "HSE06-D3(BJ)": -0.05, "optB88-vdW": 0.28, "rev-vdW-DF2": 0.43, "ωB97M-V": -0.03}, "agreement": "The slab's 5 methods with dispersion disagree on the sign, and span 0.48 eV, or 209% of r²SCAN+rVV10's value."}], "states": [{"state": "the reaction's top", "energy_eV": 0.69, "lengths_Å": {"Hf133–N100": 2.16, "N100–H101": 1.43, "Hf133–Cl135": 3.41, "H101–Cl135": 1.5}, "height_of_its_Hf_above_the_undisturbed_layer's_highest_heavy_atom_Å": -1.2, "bonded_neighbours_Å": {"N100": "H102 1.03, Si71 1.73, Hf133 2.16", "H101": "Cl135 1.50", "Hf133": "N100 2.16, N95 2.40, N90 2.44, Cl136 2.35, Cl134 2.38, Cl137 2.42", "Cl135": "H101 1.50"}, "bader_charges_e": {"N100": -1.72, "H101": 0.43, "Hf133": 2.52, "Cl135": -0.58}, "gap_eV": {"r²SCAN+rVV10": 3.62, "HSE06-D3(BJ)": 4.67}, "dipole_e_Å": -0.81}, {"state": "the products on the surface", "energy_eV": -0.11, "lengths_Å": {"Hf133–N100": 2.03, "N100–H101": 3.91, "Hf133–Cl135": 4.72, "H101–Cl135": 1.3}, "height_of_its_Hf_above_the_undisturbed_layer's_highest_heavy_atom_Å": -1.2, "bonded_neighbours_Å": {"N100": "H102 1.02, Si71 1.69, Hf133 2.03", "H101": "Cl135 1.30", "Hf133": "N100 2.03, N90 2.33, N95 2.46, Cl136 2.37, Cl134 2.43, Cl137 2.45", "Cl135": "H101 1.30"}, "bader_charges_e": {"N100": -1.77, "H101": 0.34, "Hf133": 2.51, "Cl135": -0.37}, "gap_eV": {"r²SCAN+rVV10": 3.71, "HSE06-D3(BJ)": 4.73}, "dipole_e_Å": -0.72}, {"state": "the surface without what leaves", "energy_eV": 0.23, "lengths_Å": {"Hf133–N100": 2.04}, "height_of_its_Hf_above_the_undisturbed_layer's_highest_heavy_atom_Å": -1.2, "bonded_neighbours_Å": {"N100": "H102 1.02, Si71 1.69, Hf133 2.04", "Hf133": "N100 2.04, N90 2.36, N95 2.45, Cl136 2.37, Cl134 2.40, Cl137 2.45"}, "bader_charges_e": {"N100": -1.77, "Hf133": 2.5}, "gap_eV": {"r²SCAN+rVV10": 3.83, "HSE06-D3(BJ)": 4.83}, "dipole_e_Å": -0.59}], "positions_Å": {"the reaction's top": "Si71 1.30 1.42 13.28; N90 -1.47 2.98 14.02; N95 1.29 4.84 13.98; N100 0.93 1.84 14.92; H101 1.78 1.70 16.06; H102 0.21 1.18 15.25; Hf133 0.13 3.68 15.72; Cl134 1.54 5.09 17.03; Cl135 2.32 1.73 17.46; Cl136 -1.06 2.56 17.40; Cl137 -1.57 5.40 15.58"}}, {"sort": "an attack across the Si–N bond that anchors the inhibitor", "equation": "N–[C₂H₆ClSi]* + HfCl₄ → N–HfCl₃* + [C₂H₆ClSi]Cl", "outcome": "DFT converged a saddle, which in the learned potential leads from the whole precursor to the products.", "doubts": ["Its way in between the inhibitors wasn't followed all the way from the gas, and may have a higher point."], "values": [{"quantity": "energy of the saddle, from the layer and the gas apart", "eV": {"r²SCAN+rVV10": 2.47, "HSE06-D3(BJ)": 2.29, "optB88-vdW": 2.45, "rev-vdW-DF2": 2.61, "ωB97M-V": 2.16}, "agreement": "The slab's 5 methods with dispersion agree on the sign, and span 0.45 eV, or 18% of r²SCAN+rVV10's value."}, {"quantity": "barrier, from the bound precursor to the saddle", "eV": {"r²SCAN+rVV10": 3.16, "HSE06-D3(BJ)": 3.04, "optB88-vdW": 3.18, "rev-vdW-DF2": 3.13, "ωB97M-V": 2.95}, "agreement": "The slab's 5 methods with dispersion span 0.23 eV, or 7% of r²SCAN+rVV10's value."}, {"quantity": "reaction energy with all the products on the surface, from the layer and the gas apart", "eV": {"r²SCAN+rVV10": 0.43, "HSE06-D3(BJ)": 0.25, "optB88-vdW": 0.39, "rev-vdW-DF2": 0.59, "ωB97M-V": 0.27}, "agreement": "The slab's 5 methods with dispersion agree on the sign, and span 0.34 eV, or 79% of r²SCAN+rVV10's value."}, {"quantity": "reaction energy with its last product in the gas, from the layer and the gas apart", "eV": {"r²SCAN+rVV10": 0.68, "HSE06-D3(BJ)": 0.61, "optB88-vdW": 0.74, "rev-vdW-DF2": 0.74, "ωB97M-V": 0.67}, "agreement": "The slab's 5 methods with dispersion agree on the sign, and span 0.13 eV, or 19% of r²SCAN+rVV10's value."}], "states": [{"state": "the reaction's top", "energy_eV": 2.47, "lengths_Å": {"Si103–Cl134": 2.25, "Hf133–N72": 2.15, "Si103–N72": 2.52, "Hf133–Cl134": 2.52}, "height_of_its_Hf_above_the_undisturbed_layer's_highest_heavy_atom_Å": -1.8, "bonded_neighbours_Å": {"N72": "Si69 1.81, Si59 1.82, Hf133 2.15", "Si103": "C104 1.86, C108 1.87, Cl112 2.09, Cl134 2.25", "Hf133": "N72 2.15, N95 2.24, Cl135 2.37, Cl137 2.44, Cl136 2.48, Cl134 2.52", "Cl134": "Si103 2.25, Hf133 2.52"}, "bader_charges_e": {"N72": -2.13, "Si103": 2.82, "Hf133": 2.52, "Cl134": -0.71}, "gap_eV": {"r²SCAN+rVV10": 3.12, "HSE06-D3(BJ)": 4.08}, "dipole_e_Å": -0.33}, {"state": "the products on the surface", "energy_eV": 0.43, "lengths_Å": {"Si103–Cl134": 2.05, "Hf133–N72": 2.04, "Si103–N72": 5.21, "Hf133–Cl134": 4.12}, "height_of_its_Hf_above_the_undisturbed_layer's_highest_heavy_atom_Å": -1.6, "bonded_neighbours_Å": {"N72": "Si69 1.74, Si59 1.76, Hf133 2.04", "Si103": "C108 1.85, C104 1.85, Cl134 2.05, Cl112 2.09", "Hf133": "N72 2.04, N95 2.44, Cl135 2.31, Cl136 2.39, Cl137 2.47", "Cl134": "Si103 2.05"}, "bader_charges_e": {"N72": -2.16, "Si103": 2.96, "Hf133": 2.49, "Cl134": -0.79}, "gap_eV": {"r²SCAN+rVV10": 3.52, "HSE06-D3(BJ)": 4.54}, "dipole_e_Å": -0.36}, {"state": "the surface without what leaves", "energy_eV": 0.68, "lengths_Å": {"Hf133–N72": 2.03}, "height_of_its_Hf_above_the_undisturbed_layer's_highest_heavy_atom_Å": -1.5, "bonded_neighbours_Å": {"N72": "Si69 1.75, Si59 1.76, Hf133 2.03", "Hf133": "N72 2.03, N95 2.56, Cl135 2.33, Cl136 2.34, Cl137 2.46"}, "bader_charges_e": {"N72": -2.16, "Hf133": 2.47}, "gap_eV": {"r²SCAN+rVV10": 3.67, "HSE06-D3(BJ)": 4.64}, "dipole_e_Å": -0.57}]}], "rates": {"celsius": [150, 250, 350], "gas_pressure_Pa": 10, "log10_collisions_with_a_site_per_second": [4.2, 4.1, 4.1], "the_whole_molecule": {"vibrations": "estimated", "entropy_of_adsorption_J_per_mol_K_at_250_C_and_1_bar": -223, "desorption": {"log10_prefactor_per_second_at_250_C": 19.5, "arrhenius_activation_energy_eV_at_250_C": {"r²SCAN+rVV10": 0.7, "optB88-vdW": 0.74, "HSE06-D3(BJ)": 0.76, "ωB97M-V": 0.8}, "log10_rate_constant_per_second": {"r²SCAN+rVV10": [11.2, 12.8, "at once"], "rev-vdW-DF2": ["at once", "at once", "at once"], "optB88-vdW": [10.7, 12.4, "at once"], "HSE06-D3(BJ)": [10.4, 12.2, "at once"], "ωB97M-V": [10.0, 11.8, 13.1]}}, "log10_share_of_sites_taken_if_it_did_not_react": {"r²SCAN+rVV10": [-7.1, -8.7, -9.8], "rev-vdW-DF2": [-9.0, -10.3, -11.1], "optB88-vdW": [-6.5, -8.3, -9.5], "HSE06-D3(BJ)": [-6.3, -8.1, -9.3], "ωB97M-V": [-5.9, -7.7, -9.0], "spread": [3.1, 2.6, 2.1]}}, "reactions": [{"equation": "N–H* + HfCl₄ → N–HfCl₃* + HCl", "vibrations": "calculated and from the clean face and estimated", "over_its_transition_state_from_the_bound_molecule": {"log10_prefactor_per_second_at_250_C": 13.1, "arrhenius_activation_energy_eV_at_250_C": {"r²SCAN+rVV10": 1.37, "rev-vdW-DF2": 1.45, "optB88-vdW": 1.48, "HSE06-D3(BJ)": 1.2, "ωB97M-V": 1.32}, "log10_rate_constant_per_second": {"r²SCAN+rVV10": [-3.1, 0.0, 2.1], "rev-vdW-DF2": [-4.1, -0.9, 1.4], "optB88-vdW": [-4.5, -1.2, 1.1], "HSE06-D3(BJ)": [-1.2, 1.6, 3.4], "ωB97M-V": [-2.6, 0.4, 2.5], "spread": [3.3, 2.8, 2.3]}}, "log10_reverse_rate_constant_per_second": {"r²SCAN+rVV10": [2.4, 4.2, 5.4], "rev-vdW-DF2": [2.1, 3.9, 5.1], "optB88-vdW": [1.8, 3.6, 4.9], "HSE06-D3(BJ)": [1.6, 3.5, 4.8], "ωB97M-V": [1.2, 3.2, 4.5], "spread": [1.2, 1.0, 0.9]}, "desorption_of_its_by_product": {"log10_rate_constant_per_second": {"r²SCAN+rVV10": [12.4, "at once", "at once"], "rev-vdW-DF2": [12.6, "at once", "at once"], "optB88-vdW": [12.0, 12.7, "at once"], "HSE06-D3(BJ)": [12.1, 12.8, "at once"], "ωB97M-V": [12.5, "at once", "at once"], "spread": [0.6, null, null]}}, "log10_chance_that_a_colliding_molecule_reacts_before_it_leaves": {"r²SCAN+rVV10": [-14.4, -12.9, -11.8], "rev-vdW-DF2": [-17.3, -15.2, -13.8], "optB88-vdW": [-15.2, -13.6, -12.4], "HSE06-D3(BJ)": [-11.6, -10.6, -9.9], "ωB97M-V": [-12.6, -11.4, -10.6], "spread": [5.7, 4.6, 3.9]}, "log10_rate_per_site_per_second_if_it_were_the_only_reaction": {"r²SCAN+rVV10": [-10.2, -8.7, -7.7], "rev-vdW-DF2": [-13.1, -11.1, -9.7], "optB88-vdW": [-11.1, -9.4, -8.3], "HSE06-D3(BJ)": [-7.4, -6.5, -5.8], "ωB97M-V": [-8.4, -7.3, -6.5], "spread": [5.7, 4.6, 3.9]}}, {"equation": "N–[C₂H₆ClSi]* + HfCl₄ → N–HfCl₃* + [C₂H₆ClSi]Cl, where the inhibitor's group is in square brackets", "vibrations": "estimated", "over_its_transition_state_from_the_bound_molecule": {"log10_prefactor_per_second_at_250_C": 13.1, "log10_rate_constant_per_second": {"r²SCAN+rVV10": [-25.0, -17.8, -12.8], "rev-vdW-DF2": [-24.8, -17.5, -12.6], "optB88-vdW": [-25.3, -18.0, -13.0], "HSE06-D3(BJ)": [-23.7, -16.6, -11.9], "ωB97M-V": [-22.5, -15.7, -11.1], "spread": [2.8, 2.3, 1.9]}}, "log10_rate_per_site_per_second_if_it_were_the_only_reaction": {"r²SCAN+rVV10": [-32.1, -26.5, -22.6], "rev-vdW-DF2": [-33.7, -27.8, -23.7], "optB88-vdW": [-31.8, -26.2, -22.4], "HSE06-D3(BJ)": [-29.9, -24.7, -21.1], "ωB97M-V": [-28.4, -23.4, -20.1], "spread": [5.3, 4.4, 3.6]}}]}}, "on_the_layer_with_one_molecule_missing": {"the_layer_alone": {"room_above_the_roomiest_site_Å": 4.4, "gap_eV": {"r²SCAN+rVV10": 3.98, "HSE06-D3(BJ)": 4.74}, "band_edges_from_the_vacuum_eV": {"r²SCAN+rVV10": {"highest_filled": -5.02, "lowest_empty": -1.04}, "HSE06-D3(BJ)": {"highest_filled": -5.65, "lowest_empty": -0.91}}, "dipole_e_Å": 0.15}, "binding": {"value": {"quantity": "adsorption energy of the whole precursor, which is negative where it binds", "eV": {"r²SCAN+rVV10": -1.68, "HSE06-D3(BJ)": -1.93, "optB88-vdW": -1.63, "rev-vdW-DF2": -1.39, "ωB97M-V": -1.85}, "agreement": "The slab's 5 methods with dispersion agree on the sign, and span 0.54 eV, or 32% of r²SCAN+rVV10's value."}, "held_by": "bonding of its Hf to the face's N and hydrogen bonding of its Cl to the face's H", "shortest_distances_Å": {"its Cl to the face's H": 2.13, "its Hf to the face's N": 2.34}, "height_of_its_Hf_above_the_undisturbed_layer's_highest_heavy_atom_Å": -0.4, "bader_charge_of_the_bound_molecule_e": -0.12}, "reactions": [{"sort": "exchange of its Cl with the face's N–H", "equation": "N–H* + HfCl₄ → N–HfCl₃* + HCl"}, {"sort": "an attack across the Si–N bond that anchors the inhibitor", "equation": "N–[C₂H₆ClSi]* + HfCl₄ → N–HfCl₃* + [C₂H₆ClSi]Cl", "outcome": "DFT converged a saddle. On the way in between the inhibitors, the potential found no hump that lay above both its own top of the reaction and a level 1.1 eV under the gas.", "doubts": ["Some of these results are doubtful; see the notes after them."], "values": [{"quantity": "energy of the saddle, from the layer and the gas apart", "eV": {"r²SCAN+rVV10": 1.8, "HSE06-D3(BJ)": 1.57, "optB88-vdW": 1.8, "rev-vdW-DF2": 1.94, "ωB97M-V": 1.52}, "agreement": "The slab's 5 methods with dispersion agree on the sign, and span 0.42 eV, or 23% of r²SCAN+rVV10's value."}, {"quantity": "barrier, from the bound precursor to the saddle", "eV": {"r²SCAN+rVV10": 3.48, "HSE06-D3(BJ)": 3.5, "optB88-vdW": 3.43, "rev-vdW-DF2": 3.33, "ωB97M-V": 3.37}, "agreement": "The slab's 5 methods with dispersion span 0.17 eV, or 5% of r²SCAN+rVV10's value."}, {"quantity": "reaction energy with its last product in the gas, from the layer and the gas apart", "eV": {"r²SCAN+rVV10": 0.46, "HSE06-D3(BJ)": 0.34, "optB88-vdW": 0.59, "rev-vdW-DF2": 0.57, "ωB97M-V": 0.43}, "agreement": "The slab's 5 methods with dispersion agree on the sign, and span 0.25 eV, or 54% of r²SCAN+rVV10's value."}], "states": [{"state": "the reaction's top", "energy_eV": 1.8, "lengths_Å": {"Si114–Cl125": 2.94, "Hf124–N99": 2.21, "Si114–N99": 2.26, "Hf124–Cl125": 2.45}, "height_of_its_Hf_above_the_undisturbed_layer's_highest_heavy_atom_Å": -1.8, "bonded_neighbours_Å": {"N99": "H100 1.03, Si64 1.76, Si114 2.26, Hf124 2.21", "Si114": "C119 1.86, C115 1.88, Cl123 2.08, Cl127 2.45, N99 2.26", "Hf124": "N99 2.21, N67 2.39, N68 2.82, Cl126 2.43, Cl125 2.45, Cl128 2.49, Cl127 2.51", "Cl125": "Hf124 2.45"}, "bader_charges_e": {"N99": -1.84, "Si114": 2.83, "Hf124": 2.51, "Cl125": -0.67}, "gap_eV": {"r²SCAN+rVV10": 3.2, "HSE06-D3(BJ)": 4.21}, "dipole_e_Å": -0.65}, {"state": "the surface without what leaves", "energy_eV": 0.46, "lengths_Å": {"Hf124–N99": 2.05}, "height_of_its_Hf_above_the_undisturbed_layer's_highest_heavy_atom_Å": -1.7, "bonded_neighbours_Å": {"N99": "H100 1.02, Si64 1.70, Hf124 2.05", "Hf124": "N99 2.05, N67 2.47, Cl127 2.32, Cl128 2.36, Cl126 2.42"}, "bader_charges_e": {"N99": -1.78, "Hf124": 2.47}, "gap_eV": {"r²SCAN+rVV10": 3.55, "HSE06-D3(BJ)": 4.55}, "dipole_e_Å": -0.45}], "notes_on_the_results": {"doubts": ["Its saddle wasn't followed down to the reactants and the products.", "In the learned potential its products didn't keep the equation's bonds while they lay together on the surface, so only their energy apart is given."]}}], "rates": {"celsius": [150, 250, 350], "gas_pressure_Pa": 10, "log10_collisions_with_a_site_per_second": [4.2, 4.1, 4.1], "the_whole_molecule": {"vibrations": "estimated", "entropy_of_adsorption_J_per_mol_K_at_250_C_and_1_bar": -209, "desorption": {"log10_prefactor_per_second_at_250_C": 18.8, "arrhenius_activation_energy_eV_at_250_C": {"r²SCAN+rVV10": 1.68, "rev-vdW-DF2": 1.39, "optB88-vdW": 1.63, "HSE06-D3(BJ)": 1.94, "ωB97M-V": 1.85}, "log10_rate_constant_per_second": {"r²SCAN+rVV10": [-1.2, 2.6, 5.2], "rev-vdW-DF2": [2.2, 5.4, 7.5], "optB88-vdW": [-0.6, 3.1, 5.6], "HSE06-D3(BJ)": [-4.3, 0.2, 3.1], "ωB97M-V": [-3.3, 1.0, 3.8], "spread": [6.5, 5.2, 4.4]}}, "log10_share_of_sites_taken_if_it_did_not_react": {"r²SCAN+rVV10": [0.0, 0.0, -1.2], "rev-vdW-DF2": [0.0, -1.3, -3.4], "optB88-vdW": [0.0, 0.0, -1.6], "HSE06-D3(BJ)": [0.0, 0.0, 0.0], "ωB97M-V": [0.0, 0.0, -0.2], "spread": [0.0, 1.3, 3.4]}}, "reactions": [{"equation": "N–H* + HfCl₄ → N–HfCl₃* + HCl"}, {"equation": "N–[C₂H₆ClSi]* + HfCl₄ → N–HfCl₃* + [C₂H₆ClSi]Cl, where the inhibitor's group is in square brackets", "vibrations": "estimated", "over_its_transition_state_from_the_bound_molecule": {"log10_prefactor_per_second_at_250_C": 13.1, "log10_rate_constant_per_second": {"r²SCAN+rVV10": [-28.9, -20.9, -15.4], "rev-vdW-DF2": [-27.1, -19.4, -14.2], "optB88-vdW": [-28.3, -20.4, -15.0], "HSE06-D3(BJ)": [-29.1, -21.1, -15.6], "ωB97M-V": [-27.5, -19.8, -14.5], "spread": [2.0, 1.7, 1.4]}}, "log10_rate_per_site_per_second_if_it_were_the_only_reaction": {"r²SCAN+rVV10": [-28.9, -20.9, -16.6], "rev-vdW-DF2": [-27.1, -20.7, -17.6], "optB88-vdW": [-28.3, -20.4, -16.5], "HSE06-D3(BJ)": [-29.1, -21.1, -15.6], "ωB97M-V": [-27.5, -19.8, -14.7], "spread": [2.0, 1.3, 2.9]}}]}}, "run_times": ["annealing of the layer with the learned potential PET-MAD and D3(BJ), 2 runs (123 to 132 atoms): 451 to 490 s each on 16 vCPUs (AMD EPYC).", "search for the precursor's poses on the layer with the learned potential PET-MAD and D3(BJ), 2 runs (128 to 137 atoms): 555 to 599 s each on 16 vCPUs (Intel Xeon).", "search for the precursor's reaction in the layer with the learned potential PET-MAD and D3(BJ), 4 runs (128 to 137 atoms): 1,765 to 2,949 s each on 16 vCPUs (Intel Xeon).", "r²SCAN+rVV10 relaxation of a molecule in the DFT code, with the learned potential PET-MAD choosing the steps, 4 runs (2 to 11 atoms): 12 to 66 s each on 8 vCPUs (AMD EPYC, Intel Xeon).", "r²SCAN+rVV10 single point of a molecule in the DFT code, with a search for lower electronic states, 4 runs (2 to 11 atoms): 12 to 50 s each on 8 vCPUs (AMD EPYC).", "r²SCAN+rVV10 relaxation, with the learned potential PET-MAD choosing the steps, 19 runs (117 to 137 atoms): 35 to 131 s each on 16 vCPUs (AMD EPYC, Intel Xeon).", "anneals by molecular dynamics, and relaxations with a learned potential, and not DFT, 6 runs (128 to 137 atoms): 132 to 191 s each on one shared H100.", "r²SCAN+rVV10 single point, with a search for lower electronic states, 14 runs (117 to 137 atoms): 42 to 208 s each on 16 vCPUs (AMD EPYC, Intel Xeon).", "r²SCAN+rVV10 search for a saddle in the DFT code, with the learned potential PET-MAD choosing the steps, 3 runs (128 to 137 atoms): 52 to 218 s each on 16 vCPUs (AMD EPYC, Intel Xeon).", "rev-vdW-DF2 single point, with a search for lower electronic states, 2 runs (123 to 132 atoms): 58 to 73 s each on 16 vCPUs (Intel Xeon).", "optB88-vdW single point, with a search for lower electronic states, 2 runs (123 to 132 atoms): 61 to 67 s each on 16 vCPUs (Intel Xeon).", "HSE06-D3(BJ) single point, with a search for lower electronic states, 2 runs (123 to 132 atoms): 253 to 306 s each on 16 vCPUs (Intel Xeon).", "ωB97M-V single point, with a search for lower electronic states, 2 runs (123 to 132 atoms): 320 to 1,077 s each on 16 vCPUs (AMD EPYC, Intel Xeon).", "rev-vdW-DF2 single point of a molecule in the DFT code, with a search for lower electronic states, 4 runs (2 to 11 atoms): 10 to 24 s each on 8 vCPUs (AMD EPYC).", "optB88-vdW single point of a molecule in the DFT code, with a search for lower electronic states, 4 runs (2 to 11 atoms): 10 to 24 s each on 8 vCPUs (AMD EPYC).", "HSE06-D3(BJ) single point of a molecule in the DFT code, with a search for lower electronic states, 4 runs (2 to 11 atoms): 10 to 24 s each on 8 vCPUs (AMD EPYC).", "ωB97M-V single point of a molecule in the DFT code, with a search for lower electronic states, 4 runs (2 to 11 atoms): 26 to 85 s each on 8 vCPUs (AMD EPYC).", "rev-vdW-DF2 single points on 7 structures in the DFT code, with a search for lower electronic states (137 atoms): 586 s on 16 vCPUs (Intel Xeon).", "optB88-vdW single points on 7 structures in the DFT code, with a search for lower electronic states (137 atoms): 473 s on 16 vCPUs (AMD EPYC).", "HSE06-D3(BJ) single points on 7 structures in the DFT code, with a search for lower electronic states (137 atoms): 2,112 s on 16 vCPUs (Intel Xeon).", "ωB97M-V single points on 7 structures in the DFT code, with a search for lower electronic states (137 atoms): 4,177 s on 16 vCPUs (AMD EPYC).", "r²SCAN+rVV10 force constants by finite differences in the DFT code, 3 runs (132 to 137 atoms): 567 to 1,184 s each on 16 vCPUs (Intel Xeon).", "r²SCAN+rVV10 force constants by finite differences in the DFT code (5 atoms): 136 s on 8 vCPUs (Intel Xeon).", "r²SCAN+rVV10 held relaxation, with the learned potential PET-MAD choosing the steps, 2 runs (128 atoms): 46 to 124 s each on 16 vCPUs (AMD EPYC, Intel Xeon).", "rev-vdW-DF2 single points on 5 structures in the DFT code, with a search for lower electronic states (128 atoms): 315 s on 16 vCPUs (Intel Xeon).", "optB88-vdW single points on 5 structures in the DFT code, with a search for lower electronic states (128 atoms): 171 s on 16 vCPUs (AMD EPYC).", "HSE06-D3(BJ) single points on 5 structures in the DFT code, with a search for lower electronic states (128 atoms): 1,324 s on 16 vCPUs (Intel Xeon).", "ωB97M-V single points on 5 structures in the DFT code, with a search for lower electronic states (128 atoms): 4,112 s on 16 vCPUs (Intel Xeon)."]}